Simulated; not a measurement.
{"material": "amorphous SiO₂/largely crystalline HfO₂ with an oxide layer of 75% Dy and 25% Ge", "family": "dipole layers between amorphous silica and largely crystalline hafnia", "design": {"dopant": "Ge", "codopant": "Dy", "share": 75}, "added_cations_1e14_per_cm2": {"Dy": 5.44, "Ge": 1.81}, "method": "Learned potentials made this structure. NEP89 quenched the two films, and PET-MAD relaxed them, and then, with every mass set to 25 u, melted the middle of the stack at 5000 K, held it at 3200 K for 4.5 ps, cooled it to 1400 K in 9 ps and then to 100 K, and relaxed it. r²SCAN in our DFT code at 500 eV (PAW, Γ point, dipole correction) then relaxed it for up to 12 steps, towards 0.12 eV/Å. Atoms tagged 0 stayed where the potentials put them, and those tagged 2 moved as one body. The undoped stacks' and crystalline oxides' values were calculated beforehand in our DFT code, with the same PAW files. A threshold shift is the vacuum step of a blank, which is the same stack with a layer of HfO₂, less this stack's. The learned potential is poor for open 4f shells, so it melted Y in place of Dy, and only the DFT relaxation tells the two apart. There Dy is trivalent, with its 4f electrons held in the core, so their levels are left out of the gap.", "check_against_measurements": "This method missed its check: for six elements, differences between mean shifts were 0.32 V off, where 0.25 was allowed and predicting no change gives 0.44. That supports a large change's direction, and not its size. The other quantities are unchecked. Measured with Dy alone, in other stacks: about −0.25 V from a 1 nm cap, of which an unknown share reached the interface (Van Elshocht et al., Journal of Vacuum Science and Technology B 27, 209, 2009). No measured shift was compared for Ge.", "limits": "There is no silicon channel, gate metal or fixed charge, and the layer was put at the interface by hand. The potentials have no explicit long-range electrostatics. PET-MAD's energies favour large dipoles more than r²SCAN's do, so it probably exaggerates differences between layers. The slab's free faces can set its gap. The melt's height is fixed by an assumed volume for each oxide, which the added thickness mostly repeats.", "note": "This is one small glass. Its step scatters from glass to glass by 0.6 to 1.2 V, depending on the layer, so only the mean of many is a prediction. A state's shares are as our DFT code divides it among the atoms, and another division would give other shares.", "caution": "Some of these results are doubtful; see the notes after them.", "zero_of_the_shifts": "The blank only adds HfO₂ to HfO₂, which should shift nothing, yet its vacuum step lies 0.26 ± 0.05 V from that of the stack with no layer, for an unknown cause. So the zero of these shifts is unsure by about that much, and those from the blank were mostly more negative than the measured ones.", "threshold_shift_of_all_cells_V": {"mean": -0.312, "standard_error": 0.073, "cells": 125, "mean_from_the_stack_with_no_layer": -0.043}, "r2SCAN": {"vacuum_step_hafnia_less_silica_eV": -2.47, "slab_gap_eV": 3.451, "highest_filled_state_shares": {"Si": 0.03, "O": 0.96, "Hf": 0.0, "Dy": 0.01, "Ge": 0.0}, "lowest_empty_state_shares": {"Si": 0.0, "O": 0.4, "Hf": 0.6, "Dy": 0.0, "Ge": 0.0}, "threshold_shift_V": 0.449, "largest_force_left_eV_per_angstrom": 0.169, "dopants": {"Dy": {"effective_coordination_number": 4.88, "oxygen_bond_angstrom": 2.256, "share_of_its_oxygens_on_Si": 0.42, "share_of_its_oxygens_on_Hf": 0.42}, "Ge": {"effective_coordination_number": 4.06, "oxygen_bond_angstrom": 1.786, "share_of_its_oxygens_on_Si": 0.25, "share_of_its_oxygens_on_Hf": 0.25}}, "Si_O_Si_bridges": 41, "oxygens_on_one_Si": 14, "O_O_bonds": 0}, "structure_from_the_learned_potentials": {"cell_angstrom": [10.5, 10.5, 29.0], "elements": "Si O O Si O O Si O O O O O O O O O O O Si Si O Si O O O O Si Si O O Si O O Si Si O Si O Si Si O O O O Si Si O O O O O O O Si Si O O O Si Si Si O O Si O O O Si O O O Si O Hf Hf O Hf O O O Hf O O Hf O O O O O O Hf Hf Hf O O O O Hf O Hf Hf O O Hf Hf O O Hf O Hf Hf O Hf O Hf O Hf O O O O O Hf O O Hf O O O Hf O O O O O O O O O O O Hf O Hf Dy O O Ge O Dy Ge O O O O O Dy Dy Dy O O O O O Dy", "tags": "110110010111001001101111011001000100010100000111100100100011011010001010111222122112212221121211222211121221122221121111221122121121211221221112111111111111111111111", "positions_angstrom": [[4.655, 8.034, 10.158], [3.667, 6.818, 9.664], [6.627, 9.704, 5.364], [3.107, 4.205, 11.3], [6.401, 5.768, 12.531], [6.718, 4.893, 7.558], [4.509, 2.993, 8.271], [5.917, 2.837, 9.046], [7.6, 8.615, 7.656], [8.814, 7.233, 16.338], [8.738, 5.256, 13.96], [6.996, 10.22, 10.047], [5.556, 5.339, 5.221], [1.045, 4.351, 5.882], [4.07, 9.514, 9.693], [8.348, 3.036, 8.221], [1.243, 9.675, 5.495], [7.256, 4.65, 10.234], [0.965, 9.346, 12.089], [0.204, 8.68, 6.272], [7.468, 8.016, 14.005], [10.125, 1.157, 10.991], [1.766, 9.55, 15.446], [0.823, 8.735, 10.564], [4.457, 6.346, 7.34], [4.745, 4.258, 11.129], [3.269, 9.066, 15.587], [7.862, 9.688, 6.441], [9.864, 2.401, 6.184], [10.474, 8.736, 13.187], [4.021, 10.445, 8.381], [7.293, 3.114, 5.773], [2.915, 6.08, 5.248], [1.329, 3.336, 9.844], [3.371, 5.82, 8.403], [4.822, 3.277, 6.692], [7.117, 3.914, 8.802], [2.628, 2.703, 10.689], [1.555, 5.878, 6.137], [6.294, 4.441, 11.601], [3.652, 4.265, 8.821], [3.831, 10.454, 5.26], [1.917, 5.953, 7.718], [3.85, 1.557, 8.47], [6.113, 4.17, 6.219], [4.06, 9.324, 12.669], [6.162, 7.768, 9.625], [6.454, 3.45, 15.932], [8.85, 1.382, 11.937], [1.891, 1.73, 6.113], [5.171, 9.845, 7.399], [1.768, 4.844, 10.375], [8.015, 0.734, 6.93], [0.844, 2.901, 6.618], [6.399, 4.916, 16.569], [9.223, 9.119, 5.763], [2.683, 10.059, 7.545], [0.941, 3.118, 8.231], [10.262, 9.166, 9.413], [7.364, 8.839, 9.296], [2.395, 0.167, 6.058], [4.686, 8.111, 11.777], [0.765, 0.472, 11.921], [8.362, 2.306, 6.75], [10.009, 0.294, 9.619], [4.749, 7.971, 5.342], [0.517, 7.113, 5.88], [4.431, 6.442, 5.726], [8.88, 8.389, 9.771], [0.293, 8.938, 7.879], [0.025, 2.745, 10.671], [5.069, 9.499, 5.8], [7.554, 10.478, 19.535], [6.343, 1.999, 19.595], [9.064, 0.283, 18.28], [3.698, 8.995, 21.96], [4.815, 7.246, 22.248], [6.18, 0.243, 23.721], [0.823, 3.649, 14.207], [3.696, 5.5, 21.96], [4.813, 0.245, 22.246], [2.767, 5.804, 18.632], [9.641, 4.08, 16.431], [7.479, 8.989, 23.349], [3.698, 1.997, 21.958], [10.275, 2.006, 18.068], [8.948, 5.492, 21.96], [6.224, 1.989, 21.762], [8.623, 0.239, 23.771], [4.123, 10.071, 16.577], [1.105, 5.447, 19.682], [2.23, 8.993, 23.353], [3.575, 3.697, 18.174], [3.374, 3.747, 23.772], [2.403, 1.826, 17.905], [5.06, 3.78, 20.029], [8.623, 3.738, 23.77], [4.812, 3.748, 22.246], [8.628, 7.241, 23.777], [7.475, 1.988, 23.347], [3.722, 0.32, 18.421], [7.625, 7.086, 19.819], [4.929, 2.047, 18.144], [2.227, 1.996, 23.348], [4.035, 7.268, 18.047], [0.931, 3.746, 23.722], [8.949, 8.989, 21.96], [1.062, 9.122, 19.594], [7.53, 5.08, 17.769], [10.067, 7.241, 22.252], [10.063, 3.74, 22.247], [0.978, 8.984, 21.769], [7.478, 5.49, 23.349], [10.256, 0.28, 20.11], [6.551, 8.69, 19.686], [3.379, 7.248, 23.779], [1.158, 1.951, 19.647], [10.301, 3.718, 20.093], [7.591, 3.718, 19.926], [5.064, 0.225, 20.006], [6.226, 8.987, 21.765], [6.186, 7.241, 23.722], [7.511, 1.692, 15.722], [2.289, 3.635, 19.727], [6.181, 3.744, 23.72], [2.227, 5.496, 23.352], [2.876, 8.761, 18.677], [0.974, 1.989, 21.764], [6.625, 0.531, 14.47], [9.022, 3.723, 18.446], [6.225, 5.491, 21.764], [2.292, 0.313, 19.92], [0.976, 5.49, 21.766], [2.916, 4.78, 12.767], [10.478, 9.394, 17.92], [3.373, 0.247, 23.771], [8.947, 1.988, 21.956], [3.447, 7.503, 16.142], [0.936, 7.24, 23.727], [0.932, 0.245, 23.722], [7.752, 2.058, 17.959], [6.46, 5.437, 19.645], [5.018, 7.122, 20.025], [10.063, 0.24, 22.247], [9.382, 3.334, 13.141], [9.25, 1.965, 14.905], [10.226, 5.514, 18.254], [7.351, 6.288, 13.912], [2.474, 9.124, 12.581], [6.659, 0.9, 11.896], [9.836, 5.864, 16.477], [0.388, 7.295, 20.123], [4.699, 0.223, 12.334], [2.607, 3.961, 16.427], [6.898, 3.132, 12.346], [8.13, 10.3, 16.548], [6.431, 9.052, 15.528], [0.795, 2.546, 15.96], [10.277, 8.605, 15.282], [4.331, 8.986, 14.297], [0.712, 6.516, 15.591], [5.126, 5.239, 17.668], [5.799, 8.388, 17.845], [6.316, 6.061, 15.433], [2.253, 5.246, 14.67]]}, "structure_after_r2SCAN": {"cell_angstrom": [10.5, 10.5, 29.0], "elements": "Si O O Si O O Si O O O O O O O O O O O Si Si O Si O O O O Si Si O O Si O O Si Si O Si O Si Si O O O O Si Si O O O O O O O Si Si O O O Si Si Si O O Si O O O Si O O O Si O Hf Hf O Hf O O O Hf O O Hf O O O O O O Hf Hf Hf O O O O Hf O Hf Hf O O Hf Hf O O Hf O Hf Hf O Hf O Hf O Hf O O O O O Hf O O Hf O O O Hf O O O O O O O O O O O Hf O Hf Dy O O Ge O Dy Ge O O O O O Dy Dy Dy O O O O O Dy", "tags": "110110010111001001101111011001000100010100000111100100100011011010001010111222122112212221121211222211121221122221121111221122121121211221221112111111111111111111111", "positions_angstrom": [[4.614, 8.007, 10.118], [3.626, 6.788, 9.675], [6.627, 9.704, 5.364], [3.066, 4.087, 11.286], [6.341, 5.798, 12.366], [6.718, 4.893, 7.558], [4.509, 2.993, 8.271], [5.917, 2.837, 9.052], [7.6, 8.615, 7.656], [8.411, 7.012, 16.049], [8.505, 5.248, 14.014], [6.852, 10.194, 9.983], [5.556, 5.339, 5.221], [1.045, 4.351, 5.882], [4.03, 9.478, 9.662], [8.348, 3.036, 8.221], [1.243, 9.675, 5.495], [7.271, 4.608, 10.25], [0.76, 9.312, 12.025], [0.204, 8.68, 6.272], [7.253, 8.037, 13.822], [9.984, 1.138, 10.859], [1.46, 9.413, 15.258], [0.732, 8.714, 10.502], [4.457, 6.346, 7.34], [4.696, 4.196, 11.067], [2.951, 8.895, 15.32], [7.862, 9.688, 6.441], [9.864, 2.401, 6.184], [10.224, 8.683, 13.052], [4.021, 10.445, 8.381], [7.293, 3.114, 5.773], [2.915, 6.08, 5.248], [1.287, 3.299, 9.833], [3.371, 5.82, 8.403], [4.822, 3.277, 6.692], [7.117, 3.914, 8.802], [2.571, 2.611, 10.644], [1.555, 5.878, 6.137], [6.218, 4.418, 11.547], [3.652, 4.265, 8.821], [3.831, 10.454, 5.26], [1.917, 5.953, 7.718], [3.85, 1.557, 8.47], [6.113, 4.17, 6.219], [3.855, 9.324, 12.515], [6.12, 7.722, 9.604], [6.137, 3.313, 15.536], [8.632, 1.408, 11.656], [1.891, 1.73, 6.113], [5.171, 9.845, 7.399], [1.741, 4.781, 10.41], [8.015, 0.734, 6.93], [0.844, 2.901, 6.618], [6.026, 4.749, 16.219], [9.223, 9.119, 5.763], [2.683, 10.059, 7.545], [0.941, 3.118, 8.231], [10.185, 9.155, 9.362], [7.296, 8.82, 9.273], [2.395, 0.167, 6.058], [4.572, 8.096, 11.73], [0.54, 0.439, 11.87], [8.362, 2.306, 6.75], [9.95, 0.292, 9.487], [4.749, 7.971, 5.342], [0.517, 7.113, 5.88], [4.431, 6.442, 5.726], [8.805, 8.409, 9.782], [0.293, 8.938, 7.879], [-0.048, 2.73, 10.632], [5.069, 9.499, 5.8], [7.169, 10.239, 19.083], [6.005, 1.747, 19.186], [8.73, 0.097, 17.892], [3.316, 8.731, 21.555], [4.433, 6.982, 21.844], [5.798, -0.021, 23.316], [0.5, 3.718, 13.933], [3.314, 5.236, 21.556], [4.431, -0.019, 21.841], [2.418, 5.586, 18.278], [9.168, 3.771, 16.019], [7.097, 8.725, 22.945], [3.316, 1.733, 21.554], [9.927, 1.797, 17.656], [8.566, 5.228, 21.556], [5.842, 1.725, 21.358], [8.241, -0.025, 23.367], [3.844, 9.809, 16.364], [0.705, 5.21, 19.24], [1.848, 8.729, 22.949], [3.215, 3.464, 17.85], [2.992, 3.483, 23.368], [2.055, 1.611, 17.565], [4.679, 3.55, 19.646], [8.241, 3.474, 23.366], [4.43, 3.484, 21.842], [8.246, 6.977, 23.373], [7.093, 1.724, 22.942], [3.336, 0.101, 18.119], [7.27, 6.816, 19.484], [4.573, 1.808, 17.792], [1.845, 1.731, 22.944], [3.68, 7.04, 17.691], [0.549, 3.482, 23.318], [8.567, 8.725, 21.555], [0.679, 8.858, 19.199], [7.154, 4.878, 17.415], [9.685, 6.977, 21.847], [9.681, 3.476, 21.842], [0.596, 8.72, 21.365], [7.096, 5.226, 22.945], [9.864, 0.03, 19.711], [6.221, 8.418, 19.304], [2.997, 6.984, 23.375], [0.781, 1.728, 19.251], [9.919, 3.468, 19.707], [7.217, 3.463, 19.532], [4.698, -0.029, 19.644], [5.844, 8.723, 21.361], [5.804, 6.977, 23.318], [7.336, 1.646, 15.323], [1.906, 3.404, 19.373], [5.799, 3.48, 23.316], [1.845, 5.232, 22.948], [2.5, 8.506, 18.344], [0.592, 1.725, 21.36], [6.372, 0.481, 14.157], [8.678, 3.541, 18.038], [5.843, 5.227, 21.36], [1.886, 0.064, 19.57], [0.594, 5.225, 21.362], [2.923, 4.549, 12.787], [10.123, 9.173, 17.526], [2.991, -0.017, 23.366], [8.565, 1.724, 21.552], [3.063, 7.29, 15.778], [0.554, 6.976, 23.323], [0.55, -0.019, 23.317], [7.398, 1.835, 17.544], [6.092, 5.179, 19.263], [4.656, 6.895, 19.636], [9.681, -0.024, 21.843], [9.165, 3.329, 12.789], [9.048, 1.814, 14.41], [9.937, 5.184, 17.753], [7.114, 6.324, 13.826], [2.274, 9.092, 12.499], [6.446, 0.898, 11.766], [9.34, 5.572, 15.786], [-0.033, 7.041, 19.71], [4.451, 0.236, 12.165], [2.251, 3.774, 16.124], [6.803, 3.144, 12.362], [7.964, 10.163, 16.092], [6.131, 9.029, 15.306], [0.482, 2.396, 15.538], [9.884, 8.493, 15.139], [4.11, 8.937, 14.123], [0.307, 6.386, 15.231], [4.746, 5.016, 17.301], [5.491, 8.109, 17.471], [5.929, 5.962, 15.155], [2.019, 5.23, 14.523]]}, "notes_on_the_results": {"known_limit": "Where our DFT code holds a lanthanide's 4f shell in the core, it uses pslibrary's PAW files with an added f projector. That projector was set by agreement with VASP, so a repeat in VASP isn't wholly independent. "}, "run_times": ["melt and quench of 2 cells with the learned potential PET-MAD, 64 runs (165 atoms): 2,456 to 5,057 s each on 4 vCPUs (AMD EPYC, Intel Xeon).", "r²SCAN relaxation in our DFT code, 128 runs (165 atoms): 150 to 1,393 s each on 16 vCPUs (AMD EPYC, Intel Xeon).", "HSE06 single point in our DFT code, 3 runs (165 atoms): 461 to 1,679 s each on 16 vCPUs (AMD EPYC, Intel Xeon)."]}